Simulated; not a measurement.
{"formula": "CsAcSnS3", "space_group": "P2_1/m", "property": "refractive index and optical absorption", "method": {"name": "r²SCAN+rVV10 by independent particles, moved to HSE06's gap, without excitons, local fields, phonons or spin–orbit coupling", "program": "dft", "known_error": "In our tests on 54 crystals with direct gaps over 1.2 eV, it missed the refractive index measured below the gap by 3% on average, while Abbe numbers were about a quarter too high, and absorption near the edge was often only half the measured."}, "notes": ["The onsets share the error of HSE06's gap. In our tests on 150 semiconductors to which it gave 1 to 4 eV, HSE06 missed the measured gap by 0.3 eV on average, and was up to about 1 eV too narrow in ionic ones.", "The remaining notes are on the crystal's structure and ground state.", "The gap in r²SCAN+rVV10 is typically 20 to 30% too narrow, by our tests."], "caution": "Some of these results are doubtful; see the notes after them.", "structure": {"cell": {"a": 8.878, "b": 4.257, "c": 11.741, "beta": 106.16}, "sites": [["Cs", "2e", 0.2435, 0.25, 0.2142], ["Ac", "2e", 0.8397, 0.25, 0.352], ["Sn", "2e", 0.3635, 0.25, 0.9349], ["S", "2e", 0.4077, 0.25, 0.7331], ["S", "2e", 0.8264, 0.25, 0.0923], ["S", "2e", 0.9215, 0.25, 0.6127]], "relaxed_in": "r²SCAN+rVV10", "starting_structure": "a calculated one from the Alexandria database"}, "values": {"refractive_index_at_long_wavelengths": 2.33, "electronic_permittivity": 5.45, "refractive_index_at_589_nm": 2.52, "refractive_index_at_589_nm_by_polarisation": {"nearly perpendicular to the bc plane": 2.2, "at 8° from c": 2.28, "along b": 3.03}, "birefringence_at_long_wavelengths": 0.362, "birefringence_at_589_nm": 0.828, "abbe_number": null, "onset_of_direct_absorption_at_1_per_μm_eV": 1.82, "onset_above_band_gap_eV": 0.16, "onset_of_direct_absorption_at_10_per_μm_eV": 2.63, "direct_absorption_at_589_nm_per_μm": 2.9, "efficiency_of_an_ideal_solar_cell_0.5_μm_thick_by_direct_absorption_percent": 22.4}, "ground_state": {"method": "r²SCAN+rVV10", "program": "dft", "energy_above_hull_meV_per_atom": 60, "magnetic_order": "none"}, "notes_on_the_results": {"notes": ["Every transition is moved up by 0.34 eV, which makes the least direct gap 1.81 eV, as in HSE06. The band gap in HSE06 is 1.66 eV, and without phonons nothing is absorbed between the two.", "The transition across r²SCAN+rVV10's least direct gap, at Γ, is weak: its Kane energy 2|p|²/m is 0.47 eV, as a mean over polarisations. The first transition at that point whose mean Kane energy is 1 eV or more lies 1.55 eV higher.", "Some polarisation reaches 1 per μm at 1.81 eV, and at 2.92 eV all of them do, a spread of 1.11 eV. The first polarisation lies at 34° from a and the last at 8° from c, 80° apart.", "Up to 9 eV, the mean ε₂, smoothed by 0.1 eV, has peaks of 1.0 at 2.0 eV, 5.7 at 2.7 eV, 6.1 at 4.3 eV and 6.0 at 6.0 eV.", "Light of 589 nm lies above the direct gap, so the index there is the real part of a complex one, which we haven't tested and which can change fast with the wavelength. The mean index rises by 0.3416 from 656 to 486 nm, for an Abbe number of 4.5, which doesn't count, since the crystal absorbs at or near those wavelengths.", "Sunlight (AM1.5G) offers 23.6 mA/cm² above the band gap of 1.66 eV, of which a film 500 nm thick on a mirror, with no reflection at its front, absorbs 17.9 by direct transitions. With only the radiative loss of a perfect absorber with that gap, a film's efficiency would be 22.4%."]}, "run_times": {"this_property": ["HSE06 single point with band energies (12 atoms, 48 k-points, bands at 3 k-points): 68 s on 32 vCPUs (Intel Xeon).", "r²SCAN+rVV10 single point with independent-particle optics, 2 runs (12 atoms, 48 k-points): 69 s (1 k-point for the optics, 45 empty bands) and 35 min (97 empty bands, k·p interpolation between the k-points) on 4 vCPUs (Intel Xeon).", "Together these used 3.0 vCPU-hours."]}}